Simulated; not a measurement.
{"formula": "LaSc6Zr2", "space_group": "P-6m2", "property": "electric field gradients and quadrupole couplings", "method": {"name": "r²SCAN", "program": "dft", "known_error": "In our tests on 74 crystals, none a known magnet or with a U, 83 quadrupole couplings lay typically 10% from the measured ones, but small ones can be far off, and in four salts with nearly degenerate d orbitals Fe's Mössbauer splittings were mostly 1.6 to 3 times too large."}, "notes": ["The gradients are for atoms at rest. Vzz is the tensor's principal value of largest size. A coupling is the size of eQVzz/h, for the isotope's tabulated quadrupole moment Q (Stone, IAEA, INDC(NDS)-0833, 2021). A site's number counts its element's sites in the structure's order.", "The gradients are those of the magnetic state, whose order, uneven filling of the orbitals or slight distortion can give a site a gradient or an asymmetry that the structure's symmetry forbids. Where it makes a site's atoms differ, the largest is given. An NQR line leaves out the hyperfine field of that order, which would split it.", "The remaining notes are on the crystal's structure and ground state.", "r²SCAN can give a metal moments that are too large, or that the real one lacks, and can choose the wrong order."], "caution": "Some of these results are doubtful; see the notes after them.", "structure": {"cell": {"a": 3.311, "c": 24.565}, "sites": [["La", "1a", 0, 0, 0], ["Sc", "2g", 0, 0, 0.2317], ["Sc", "2g", 0, 0, 0.4377], ["Sc", "2h", "1/3", "2/3", 0.125], ["Zr", "2h", "1/3", "2/3", 0.336]], "relaxed_in": "r²SCAN", "starting_structure": "a calculated one from the Alexandria database"}, "values": {"sites": {"La": {"Vzz_1e21_V_per_m2": -22.0, "asymmetry": 0.0, "isotope": "139La", "quadrupole_coupling_size_MHz": 110, "highest_NQR_line_MHz": 23.5}, "Sc1": {"Vzz_1e21_V_per_m2": 0.96, "asymmetry": 0.0, "Vzz_axis": "along c", "isotope": "45Sc", "quadrupole_coupling_size_MHz": 5.11, "highest_NQR_line_MHz": 1.1}, "Sc2": {"Vzz_1e21_V_per_m2": 1.14, "asymmetry": 0.0, "Vzz_axis": "along c (towards a neighbouring Sc)", "isotope": "45Sc", "quadrupole_coupling_size_MHz": 6.09, "highest_NQR_line_MHz": 1.3}, "Sc3": {"Vzz_1e21_V_per_m2": 0.07, "asymmetry": 0.0, "Vzz_axis": "along c", "isotope": "45Sc", "quadrupole_coupling_size_MHz": 0.368, "highest_NQR_line_MHz": 0.079}, "Zr": {"Vzz_1e21_V_per_m2": 8.87, "asymmetry": 0.0, "isotope": "91Zr", "quadrupole_coupling_size_MHz": 37.8, "highest_NQR_line_MHz": 11.3}}}, "ground_state": {"method": "r²SCAN", "program": "dft", "energy_above_hull_meV_per_atom": 87, "magnetic_order": "ferromagnetic", "kind_of_order_is_decided_in_this_method": false}, "notes_on_the_results": {"notes": ["At La and Zr, a coarser mesh of k-points may change the gradient by up to a quarter, or by 0.04 × 10²¹ V/m² where it is small.", "The remaining notes are on the crystal's structure and ground state.", "The magnetic order is undecided, since the lowest states are too close to rank with confidence."]}, "run_times": {"this_property": ["r²SCAN single point with electric field gradients, 2 runs (9 atoms, spin-polarised): 25 s (1,083 k-points) and 2.6 min (2,500 k-points) on 16 vCPUs."]}}